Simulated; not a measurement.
{"formula": "Ca2Ag4Zn3Al", "space_group": "P-4m2", "property": "Bader charges", "method": {"name": "r²SCAN, with Bader's analysis of the density", "program": "our DFT code", "known_error": "In our tests on over 100 crystals, our DFT code's and VASP's mean charges of an element differed by 0.01 e in the median, and by about 0.3 e at most, in perchlorates, where our DFT code's match a calculation with all the electrons."}, "notes": ["Sites are numbered by element in the order of the structure's list, and are given only where an element's atoms differ by 0.05 e or more.", "A Bader charge is not an oxidation state: in a salt it's usually smaller, and in an alloy it also counts how the atoms share the space.", "Our own script averages the atoms' charges, and gives any maximum of the density on a bond between two like atoms of a non-metal or metalloid to those atoms.", "Electrons between the atoms, as in an electride, count as an atom's unless the density has a maximum there."], "values": {"mean_charges_e": {"Ca": 1.43, "Ag": -0.88, "Zn": -0.1, "Al": 0.98}, "charges_of_unlike_sites_e": {"Ag1": -0.46, "Ag2": -0.46, "Ag3": -1.3, "Zn1": -0.03, "Zn2": -0.14}, "mean_basin_volumes_Å3": {"Ca": 14.9, "Ag": 25.5, "Zn": 18.8, "Al": 14.3}}, "structure": {"cell": {"a": 4.219, "c": 11.376}, "sites": [["Ca", "2g", 0, 0.5, 0.2514], ["Ag", "1a", 0, 0, 0], ["Ag", "1b", 0.5, 0.5, 0], ["Ag", "2g", 0, 0.5, 0.639], ["Zn", "1c", 0.5, 0.5, 0.5], ["Zn", "2g", 0, 0.5, 0.8632], ["Al", "1d", 0, 0, 0.5]], "relaxed_in": "r²SCAN", "starting_structure": "a calculated one from the Alexandria database"}, "ground_state": {"method": "r²SCAN", "program": "our DFT code", "energy_above_hull_meV_per_atom": 55, "magnetic_order": "none"}, "run_times": {"this_property": ["Our DFT code, r²SCAN single point with Bader charges (10 atoms, 432 k-points): 33 s on 4 vCPUs (AMD EPYC)."]}}